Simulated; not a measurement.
{"material": "Ba₀.₅Pb₀.₅Hf₀.₇₅Ge₀.₂₅O₃/CaHf₀.₇₅Sn₀.₂₅O₃ on KTa₀.₇₅Nb₀.₂₅O₃(001)", "family": "junctions of perovskite oxides", "design": {"substrate": "KTa0.75Nb0.25O3", "face": "001", "first": "Ba0.5Pb0.5Hf0.75Ge0.25O3", "second": "CaHf0.75Sn0.25O3"}, "junction": "Ba₀.₅Pb₀.₅Hf₀.₇₅Ge₀.₂₅O₃/CaHf₀.₇₅Sn₀.₂₅O₃ on KTa₀.₇₅Nb₀.₂₅O₃(001)", "structure": "perovskite", "substrate": "KTa₀.₇₅Nb₀.₂₅O₃", "face": "(001)", "method": {"program": "dft", "version": "0.2.0 for most permittivities and relaxations of superlattices", "settings": "PAW at 520 eV. Each layer is relaxed in r²SCAN as a strained bulk crystal. Its band edges are those of a dielectric-dependent hybrid, which is PBE0 with its share of exact exchange set once to the inverse of the layer's electronic permittivity in r²SCAN. r²SCAN adds the shifts from a finer k-mesh and from spin–orbit coupling. The potentials at the atoms of an r²SCAN superlattice line up the two layers, whose middles are held while the interfaces relax, and the barriers are the mean of its two interfaces'."}, "check_against_measurements": {"summary": "The barrier for holes was compared with five measured junctions (Schafranek et al., 2011; Treske et al., 2015; Baniecki et al., 2017; Kim et al., 2019; Hoffmann et al., 2026), which are too few for a verdict. Two of the five are photoemission values that their authors think 0.3 and 0.4 eV too small, and two more junctions were left out since laboratories disagree. Its mean error was 0.58 eV in a value, more than the measured values' mean size of 0.34 eV, and 0.43 eV in a change between two junctions, which beats predicting no change (0.73 eV) only through one of the five. Two barriers calculated as 1.1 eV were measured as 0.16 and 0.30 eV, and one calculated as −0.54 eV as 0.15 eV. HSE06, which hadn't been chosen beforehand, did better on the same five, with 0.37 eV in a value and 0.16 eV in a change. The barrier for electrons did worse than predicting no change, with a mean error of 1.2 eV on six junctions, whose values were derived from valence offsets and gaps, or from tunnelling fits that their authors call underestimates (Kim et al., 2017 and 2019; Cho et al., 2021). Alloys and the gaps are unchecked.", "properties": {"barrier for holes": {"bar": "missed, with too few cases, an error in a change of 0.43 eV, against a bar of 0.35 and 0.73 for predicting no change, and an error in a value of 0.58 eV, against a bar of 0.17", "least_change_taken_as_resolved": "0.75 eV"}}, "failed": {"barrier for electrons": "an error in a change of 0.83 eV, against a bar of 0.13 and 0.27 for predicting no change"}}, "warnings": "An alloy is one small ordered cell, the interfaces are undoped, and the atoms don't vibrate. Whether a layer could be grown, or would relax its strain, separate or take another structure, is untested. Each bulk layer keeps a centre of inversion, so a ferroelectric is calculated unpolarised. The superlattice's free planes can polarise. In five junctions with a titanate, barring their moves in the plane changed the r²SCAN line-up by up to 0.05 eV. Relaxed in the DFT code's r²SCAN, eleven alloys' lattice constants lay from 0.1% below to 0.8% above the interpolated ones, so an alloy's strains can be out by that much. Two B cations in equal amounts are in rock-salt order, whose gap may be far from a random alloy's. The layers share an AO plane at one interface and a BO₂ plane at the other, and the barriers are the mean of the two. Those planes leave no charge even where the cations' valences differ, so any electron gas is left out.", "definitions": "The barrier for electrons is the second layer's conduction edge less the first's, and that for holes is the first's valence edge less the second's. Of the four methods, the last is the result, and the only one that the check against measurements speaks of. The substrate only sets the lattice in the plane. Strain is positive under tension, against a lattice that in an alloy is interpolated linearly between calculated ones.", "barriers_from_the_first_layer_into_the_second_eV": {"r²SCAN": {"electrons": 0.608, "holes": 0.391}, "HSE06": {"electrons": 0.749, "holes": 0.659}, "dielectric-dependent hybrid": {"electrons": 0.897, "holes": 0.924}, "that hybrid with spin–orbit coupling": {"electrons": 1.573, "holes": 0.907}}, "calculated_alignment": "straddling (type I)", "layers": [{"material": "Ba₀.₅Pb₀.₅Hf₀.₇₅Ge₀.₂₅O₃", "is_an_ordered_model_of_an_alloy": true, "strains_along_the_cell_vectors_in_the_plane_percent": [-2.12, -2.12], "principal_strains_in_the_plane_percent": [-2.12, -2.12], "strain_along_the_growth_percent": 2.14, "mean_bonds_A": {"Hf–O": 2.073, "Ge–O": 1.937}, "mean_B_O_B_angles_degrees": {"in the plane": 167.2, "across the plane": 176.2}, "electronic_permittivity_r2scan": 5.06, "share_of_exact_exchange": 0.198, "orbitals_of_the_edges_r2scan": {"valence": {"O 2p": 0.766, "Pb 6s": 0.224}, "conduction": {"O 2s": 0.118, "O 2p": 0.102, "Hf 5s": 0.007, "Hf 6s": 0.009, "Hf 5d": 0.057, "Ge 4p": 0.008, "Ba 5s": 0.008, "Ba 6s": 0.044, "Pb 6p": 0.646}}, "gap_eV": {"r²SCAN": 3.891, "HSE06": 4.504, "dielectric-dependent hybrid": 4.821, "that hybrid with spin–orbit coupling": 4.139}, "structure_before_relaxing_A": {"symbols": ["O", "O", "O", "O", "O", "O", "O", "O", "O", "O", "O", "O", "Hf", "Hf", "Hf", "Ge", "Ba", "Pb", "Ba", "Pb"], "cell": [[5.645, 0.0, 0.0], [0.0, 5.645, 0.0], [0.0, 0.0, 8.261308]], "positions": [[1.270125, 1.552375, -0.206527], [4.092625, 1.270125, 0.206527], [1.552375, 4.374875, -0.206527], [4.374875, 4.092625, 0.206527], [0.282258, 0.0, 2.065327], [2.540242, 2.8225, 2.065327], [1.270125, 1.552375, 4.337181], [4.092625, 1.270125, 3.924127], [1.552375, 4.374875, 4.337181], [4.374875, 4.092625, 3.924127], [-0.282258, 0.0, 6.195981], [3.104758, 2.8225, 6.195981], [0.0, 0.0, 0.0], [2.8225, 2.8225, 0.0], [0.0, 0.0, 4.130654], [2.8225, 2.8225, 4.130654], [2.8225, 0.0, 2.065327], [0.0, 2.8225, 2.065327], [2.8225, 0.0, 6.195981], [0.0, 2.8225, 6.195981]]}, "structure_after_relaxing_A": {"symbols": ["O", "O", "O", "O", "O", "O", "O", "O", "O", "O", "O", "O", "Hf", "Hf", "Hf", "Ge", "Ba", "Pb", "Ba", "Pb"], "cell": [[5.645, 0.0, 0.0], [0.0, 5.645, 0.0], [-0.026746, -0.009509, 8.330658]], "positions": [[1.09357, 1.697013, 8.30596], [3.949156, 1.131415, 0.009209], [1.669098, 4.504075, 8.321448], [4.524684, 3.938478, 0.024697], [0.024726, 0.022696, 2.097163], [2.717911, 2.812807, 2.169227], [1.484415, 1.446272, 4.186895], [4.188713, 1.501673, 4.148848], [1.429541, 4.133818, 4.181809], [4.13384, 4.189219, 4.143763], [5.593528, -0.032205, 6.233494], [2.900344, 2.822684, 6.16143], [-0.0, -0.0, 0.0], [2.8225, 2.8225, 0.0], [-0.013373, -0.004755, 4.165329], [2.809127, 2.817745, 4.165329], [2.832112, -0.009685, 2.156526], [0.111283, 2.793629, 2.146847], [2.786143, 0.000176, 6.174132], [-0.138028, 2.841862, 6.18381]]}}, {"material": "CaHf₀.₇₅Sn₀.₂₅O₃", "is_an_ordered_model_of_an_alloy": true, "strains_along_the_cell_vectors_in_the_plane_percent": [0.28, 0.28], "principal_strains_in_the_plane_percent": [0.28, 0.28], "strain_along_the_growth_percent": -0.2, "mean_bonds_A": {"Hf–O": 2.081, "Sn–O": 2.069}, "mean_B_O_B_angles_degrees": {"in the plane": 147.7, "across the plane": 145.7}, "electronic_permittivity_r2scan": 4.02, "share_of_exact_exchange": 0.249, "orbitals_of_the_edges_r2scan": {"valence": {"O 2p": 0.983, "Hf 5p": 0.007, "Hf 4f": 0.008}, "conduction": {"O 2s": 0.212, "O 2p": 0.126, "Hf 6s": 0.071, "Hf 5d": 0.172, "Sn 5s": 0.263, "Ca 3s": 0.006, "Ca 4s": 0.145}}, "gap_eV": {"r²SCAN": 4.89, "HSE06": 5.913, "dielectric-dependent hybrid": 6.642, "that hybrid with spin–orbit coupling": 6.619}, "structure_before_relaxing_A": {"symbols": ["O", "O", "O", "O", "O", "O", "O", "O", "O", "O", "O", "O", "Hf", "Hf", "Hf", "Sn", "Ca", "Ca", "Ca", "Ca"], "cell": [[5.645, 0.0, 0.0], [0.0, 5.645, 0.0], [0.0, 0.0, 7.946455]], "positions": [[1.270125, 1.552375, -0.198677], [4.092625, 1.270125, 0.198677], [1.552375, 4.374875, -0.198677], [4.374875, 4.092625, 0.198677], [0.282228, 0.0, 1.986614], [2.540272, 2.8225, 1.986614], [1.270125, 1.552375, 4.171904], [4.092625, 1.270125, 3.774551], [1.552375, 4.374875, 4.171904], [4.374875, 4.092625, 3.774551], [-0.282228, 0.0, 5.959842], [3.104728, 2.8225, 5.959842], [0.0, 0.0, 0.0], [2.8225, 2.8225, 0.0], [0.0, 0.0, 3.973228], [2.8225, 2.8225, 3.973228], [2.8225, 0.0, 1.986614], [0.0, 2.8225, 1.986614], [2.8225, 0.0, 5.959842], [0.0, 2.8225, 5.959842]]}, "structure_after_relaxing_A": {"symbols": ["O", "O", "O", "O", "O", "O", "O", "O", "O", "O", "O", "O", "Hf", "Hf", "Hf", "Sn", "Ca", "Ca", "Ca", "Ca"], "cell": [[5.645, 0.0, 0.0], [0.0, 5.645, 0.0], [0.009329, 0.021525, 7.944434]], "positions": [[1.132938, 1.718939, 7.52406], [3.947551, 1.128467, 0.423761], [1.706778, 4.538058, 7.520673], [4.521391, 3.947586, 0.420374], [0.574888, 0.212572, 1.987553], [2.245406, 3.034134, 1.99592], [1.156126, 1.688136, 4.408012], [3.964675, 1.161762, 3.548386], [1.689654, 4.504763, 4.396047], [4.498203, 3.978389, 3.536421], [5.079441, -0.191046, 5.956881], [3.408923, 2.632391, 5.948514], [-0.0, -0.0, -0.0], [2.8225, 2.8225, -0.0], [0.004665, 0.010763, 3.972217], [2.827165, 2.833263, 3.972217], [2.877637, -0.252967, 2.002331], [-0.060898, 2.575208, 1.988898], [2.776692, 0.274492, 5.942102], [0.070227, 3.091317, 5.955535]]}}], "superlattice": {"thicknesses_A": {"Ba₀.₅Pb₀.₅Hf₀.₇₅Ge₀.₂₅O₃": 22.9, "CaHf₀.₇₅Sn₀.₂₅O₃": 25.8}, "atoms_held": [1, 3, 6, 8, 11, 14, 17, 20, 23, 26, 29, 31, 34, 36, 39, 42, 45, 48, 51, 53, 56, 59, 63, 66, 70, 73, 76, 79, 82, 85, 89, 92, 95, 98, 102, 105, 108, 111, 115, 118], "structure_before_relaxing_A": {"symbols": ["O", "O", "O", "O", "O", "O", "O", "O", "O", "O", "O", "O", "O", "O", "O", "O", "O", "O", "O", "O", "O", "O", "O", "O", "O", "O", "O", "O", "O", "O", "O", "O", "O", "Hf", "Hf", "Hf", "Hf", "Hf", "Hf", "Hf", "Hf", "Ge", "Ge", "Ge", "Ba", "Ba", "Ba", "Pb", "Pb", "Pb", "Ba", "Ba", "Pb", "Pb", "Pb", "O", "O", "O", "O", "O", "O", "O", "O", "O", "O", "O", "O", "O", "O", "O", "O", "O", "O", "O", "O", "O", "O", "O", "O", "O", "O", "O", "O", "O", "O", "O", "O", "O", "O", "O", "O", "O", "O", "O", "Hf", "Hf", "Hf", "Hf", "Hf", "Hf", "Hf", "Hf", "Hf", "Hf", "Sn", "Sn", "Sn", "Ca", "Ca", "Ca", "Ca", "Ca", "Ca", "Ca", "Ca", "Ca", "Ca", "Ca", "Ca", "Ca"], "cell": [[5.645, 0.0, 0.0], [0.0, 5.645, 0.0], [-0.043232, 0.043806, 48.72872]], "positions": [[1.077084, 1.750329, 48.704022], [1.09357, 1.697013, 8.30596], [1.066824, 1.687504, 16.636618], [3.92241, 1.121906, 8.339867], [3.895664, 1.112397, 16.670525], [1.652612, 4.557391, 48.71951], [1.669098, 4.504075, 8.321448], [1.642352, 4.494566, 16.652106], [4.497938, 3.928969, 8.355355], [4.471192, 3.91946, 16.686013], [0.024726, 0.022696, 2.097163], [-0.00202, 0.013187, 10.427821], [5.616234, 5.648678, 18.758479], [2.717911, 2.812807, 2.169227], [2.691165, 2.803298, 10.499885], [2.664419, 2.793789, 18.830543], [1.484415, 1.446272, 4.186895], [1.457669, 1.436763, 12.517553], [1.430923, 1.427254, 20.848211], [4.188713, 1.501673, 4.148848], [4.161967, 1.492164, 12.479506], [4.135221, 1.482655, 20.810164], [1.429541, 4.133818, 4.181809], [1.402795, 4.124309, 12.512467], [1.376049, 4.1148, 20.843125], [4.13384, 4.189219, 4.143763], [4.107094, 4.17971, 12.474421], [4.080348, 4.170201, 20.805079], [5.593528, 5.612795, 6.233494], [5.566782, 5.603286, 14.564152], [2.900344, 2.822684, 6.16143], [2.873598, 2.813175, 14.492088], [2.846852, 2.803666, 22.822746], [-0.0, 0.0, 0.0], [5.618254, 5.635491, 8.330658], [5.591508, 5.625982, 16.661316], [2.795754, 2.812991, 8.330658], [2.769008, 2.803482, 16.661316], [5.631627, 5.640245, 4.165329], [5.604881, 5.630736, 12.495987], [5.578135, 5.621227, 20.826645], [2.809127, 2.817745, 4.165329], [2.782381, 2.808236, 12.495987], [2.755635, 2.798727, 20.826645], [2.832112, 5.635315, 2.156526], [2.805366, 5.625806, 10.487184], [2.77862, 5.616297, 18.817842], [0.111283, 2.793629, 2.146847], [0.084537, 2.78412, 10.477505], [0.057791, 2.774611, 18.808163], [2.786143, 5.645176, 6.174132], [2.759397, 5.635667, 14.50479], [5.506972, 2.841862, 6.18381], [5.480226, 2.832353, 14.514468], [5.45348, 2.822844, 22.845126], [1.05239, 1.676645, 24.475044], [1.061719, 1.69817, 32.419478], [1.071048, 1.719695, 40.363912], [3.876332, 1.107698, 25.319179], [3.885661, 1.129223, 33.263613], [3.89499, 1.150748, 41.208047], [3.947551, 1.128467, 0.423761], [1.62623, 4.495764, 24.471657], [1.635559, 4.517289, 32.416091], [1.644888, 4.538814, 40.360525], [4.450172, 3.926817, 25.315792], [4.459501, 3.948342, 33.260226], [4.46883, 3.969867, 41.20466], [4.521391, 3.947586, 0.420374], [0.503669, 0.191803, 26.882971], [0.512998, 0.213328, 34.827405], [0.522327, 0.234853, 42.771839], [2.174187, 3.013365, 26.891338], [2.183516, 3.03489, 34.835772], [2.192845, 3.056415, 42.780206], [1.084907, 1.667367, 29.30343], [1.094236, 1.688892, 37.247864], [1.103565, 1.710417, 45.192298], [3.893456, 1.140993, 28.443804], [3.902785, 1.162518, 36.388238], [3.912114, 1.184043, 44.332672], [1.618435, 4.483994, 29.291465], [1.627764, 4.505519, 37.235899], [1.637093, 4.527044, 45.180333], [4.426984, 3.95762, 28.431839], [4.436313, 3.979145, 36.376273], [4.445642, 4.00067, 44.320707], [4.998893, 5.41166, 22.907865], [5.008222, 5.433185, 30.852299], [5.017551, 5.45471, 38.796733], [5.02688, 5.476235, 46.741167], [3.337704, 2.611622, 30.843932], [3.347033, 2.633147, 38.788366], [3.356362, 2.654672, 46.7328], [5.573781, 5.624231, 24.895418], [5.58311, 5.645756, 32.839852], [5.592439, 5.667281, 40.784286], [2.751281, 2.801731, 24.895418], [2.76061, 2.823256, 32.839852], [2.769939, 2.844781, 40.784286], [2.8225, 2.8225, 0.0], [5.578446, 5.634994, 28.867635], [5.587775, 5.656519, 36.812069], [5.597104, 5.678044, 44.756503], [2.755946, 2.812494, 28.867635], [2.765275, 2.834019, 36.812069], [2.774604, 2.855544, 44.756503], [2.806418, 5.371264, 26.897749], [2.815747, 5.392789, 34.842183], [2.825076, 5.414314, 42.786617], [5.512883, 2.554439, 26.884316], [5.522212, 2.575964, 34.82875], [5.531541, 2.597489, 42.773184], [2.696144, 0.232198, 22.893086], [2.705473, 0.253723, 30.83752], [2.714802, 0.275248, 38.781954], [2.724131, 0.296773, 46.726388], [-0.000992, 3.070548, 30.850953], [0.008337, 3.092073, 38.795387], [0.017666, 3.113598, 46.739821]]}, "structure_after_relaxing_A": {"symbols": ["O", "O", "O", "O", "O", "O", "O", "O", "O", "O", "O", "O", "O", "O", "O", "O", "O", "O", "O", "O", "O", "O", "O", "O", "O", "O", "O", "O", "O", "O", "O", "O", "O", "Hf", "Hf", "Hf", "Hf", "Hf", "Hf", "Hf", "Hf", "Ge", "Ge", "Ge", "Ba", "Ba", "Ba", "Pb", "Pb", "Pb", "Ba", "Ba", "Pb", "Pb", "Pb", "O", "O", "O", "O", "O", "O", "O", "O", "O", "O", "O", "O", "O", "O", "O", "O", "O", "O", "O", "O", "O", "O", "O", "O", "O", "O", "O", "O", "O", "O", "O", "O", "O", "O", "O", "O", "O", "O", "O", "Hf", "Hf", "Hf", "Hf", "Hf", "Hf", "Hf", "Hf", "Hf", "Hf", "Sn", "Sn", "Sn", "Ca", "Ca", "Ca", "Ca", "Ca", "Ca", "Ca", "Ca", "Ca", "Ca", "Ca", "Ca", "Ca"], "cell": [[5.645, 0.0, 0.0], [0.0, 5.645, 0.0], [-0.043232, 0.043806, 48.72872]], "positions": [[1.109488, 1.713809, 48.421904], [1.09357, 1.697013, 8.30596], [1.046986, 1.693774, 16.619551], [3.92241, 1.121906, 8.339867], [3.89752, 1.119134, 16.696582], [1.649338, 4.547098, 48.408792], [1.669098, 4.504075, 8.321448], [1.641067, 4.496403, 16.626915], [4.497938, 3.928969, 8.355355], [4.454841, 3.921555, 16.729723], [0.106038, -0.057002, 2.093549], [-0.00202, 0.013187, 10.427821], [5.676742, 5.674355, 18.768598], [2.66274, 2.817944, 2.18155], [2.691165, 2.803298, 10.499885], [2.568459, 2.788594, 18.848389], [1.482999, 1.429826, 4.23563], [1.457669, 1.436763, 12.517553], [1.468318, 1.384323, 20.992402], [4.162908, 1.474883, 4.119803], [4.161967, 1.492164, 12.479506], [4.15498, 1.468441, 20.677085], [1.42167, 4.128938, 4.223737], [1.402795, 4.124309, 12.512467], [1.449412, 4.157637, 21.014432], [4.147945, 4.158233, 4.100721], [4.107094, 4.17971, 12.474421], [4.07581, 4.179926, 20.764793], [5.571644, 5.559883, 6.232404], [5.566782, 5.603286, 14.564152], [2.923981, 2.828359, 6.161353], [2.873598, 2.813175, 14.492088], [3.006407, 2.637315, 22.767677], [-0.032432, 0.02889, -0.03087], [5.618254, 5.635491, 8.330658], [5.591426, 5.612812, 16.671104], [2.795754, 2.812991, 8.330658], [2.752003, 2.798831, 16.669382], [5.63754, 5.6696, 4.160612], [5.604881, 5.630736, 12.495987], [5.583789, 5.577739, 20.855556], [2.778531, 2.810678, 4.160359], [2.782381, 2.808236, 12.495987], [2.798989, 2.783542, 20.860592], [2.810384, 5.618239, 2.159901], [2.805366, 5.625806, 10.487184], [2.778813, 5.596909, 18.837559], [-0.028248, 2.902165, 2.209368], [0.084537, 2.78412, 10.477505], [0.028364, 2.697044, 18.782561], [2.787488, 5.644175, 6.176228], [2.759397, 5.635667, 14.50479], [5.49662, 2.896147, 6.188738], [5.480226, 2.832353, 14.514468], [5.585882, 2.727821, 22.76865], [1.009615, 1.759757, 24.67323], [1.061719, 1.69817, 32.419478], [1.073827, 1.719441, 40.356061], [3.919367, 1.154246, 25.236639], [3.885661, 1.129223, 33.263613], [3.89918, 1.159035, 41.215517], [3.900118, 1.078181, 0.13566], [1.758809, 4.624746, 24.483213], [1.635559, 4.517289, 32.416091], [1.641449, 4.539054, 40.355769], [4.46349, 3.959153, 25.246422], [4.459501, 3.948342, 33.260226], [4.464023, 3.977996, 41.207016], [4.586794, 3.878634, 0.248595], [0.508187, 0.160201, 26.878988], [0.512998, 0.213328, 34.827405], [0.529566, 0.247384, 42.767228], [2.21388, 3.044057, 26.864575], [2.183516, 3.03489, 34.835772], [2.182214, 3.059385, 42.776377], [1.102566, 1.667591, 29.279282], [1.094236, 1.688892, 37.247864], [1.085068, 1.731687, 45.207228], [3.908398, 1.147694, 28.413906], [3.902785, 1.162518, 36.388238], [3.90947, 1.195835, 44.354546], [1.622615, 4.479004, 29.296207], [1.627764, 4.505519, 37.235899], [1.653294, 4.555545, 45.167702], [4.445689, 3.957228, 28.415104], [4.436313, 3.979145, 36.376273], [4.437317, 4.014915, 44.312297], [5.19821, 5.725044, 22.860041], [5.011303, 5.43795, 30.846986], [5.017551, 5.45471, 38.796733], [5.074868, 5.464754, 46.727089], [3.342899, 2.611292, 30.837731], [3.347033, 2.633147, 38.788366], [3.298167, 2.709519, 46.730339], [5.642106, 5.59408, 24.900534], [5.58311, 5.645756, 32.839852], [5.593113, 5.671403, 40.781324], [2.74809, 2.808526, 24.865376], [2.76061, 2.823256, 32.839852], [2.76753, 2.848365, 40.782919], [2.855046, 2.840172, 0.006874], [5.586651, 5.63407, 28.86467], [5.587775, 5.656519, 36.812069], [5.610874, 5.680069, 44.743362], [2.773751, 2.822014, 28.85179], [2.765275, 2.834019, 36.812069], [2.758611, 2.866973, 44.75084], [2.834113, 5.395768, 26.834244], [2.815747, 5.392789, 34.842183], [2.833242, 5.418867, 42.796636], [5.53823, 2.54533, 26.839123], [5.522212, 2.575964, 34.82875], [5.519321, 2.602754, 42.776601], [2.824068, 0.077373, 22.700966], [2.706331, 0.255433, 30.831215], [2.714802, 0.275248, 38.781954], [2.756304, 0.301387, 46.750904], [0.009966, 3.068776, 30.835812], [0.008337, 3.092073, 38.795387], [-0.010114, 3.101411, 46.792608]]}}, "run_times": ["r²SCAN relaxation of a strained layer in the DFT code, 4 runs (20 atoms): 38 to 177 s each on 16 vCPUs (AMD EPYC, Intel Xeon).", "r²SCAN bands and permittivity of a strained layer in the DFT code, 2 runs (20 atoms): 132 to 178 s each on 16 vCPUs (AMD EPYC).", "r²SCAN, HSE06, dielectric-dependent hybrid and spin–orbit levels of a strained layer in the DFT code, 2 runs (20 atoms): 212 to 280 s each on 16 vCPUs (AMD EPYC, Intel Xeon).", "r²SCAN relaxation of the superlattice (120 atoms): 311 s on 16 vCPUs (AMD EPYC)."]}